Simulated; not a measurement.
{"formula": "C2HN3", "space_group": "Cmc2_1", "property": "lattice thermal conductivity", "of": {"temperature_K": 600}, "method": {"name": "the phonons' Boltzmann equation with three-phonon, four-phonon and isotope scattering, and wave-like tunnelling between branches, on forces from r²SCAN", "program": "The DFT code, and phono3py 4.13, with our own scripts for the force constants, the four-phonon rates and the isotopes' scattering", "known_error": "In our test of r²SCAN near 300 K on 44 crystals that are bonded in three dimensions, it lay typically 13% above single crystals' measured values and 50% above polycrystals', and one in ten was off by a factor of 2. None of those was a metal or a magnet, or held hydrogen. Our first tests had four-phonon rates from the quartic constants alone. With this record's method, on r²SCAN's or r²SCAN+rVV10's forces from the DFT code, 68 crystals' conductivities near 300 K lay a median of 12% above their measured values, and missed them by a factor of 1.3 on average. Most of those have no molecular ion."}, "notes": ["The conductivity is a mean over directions, for the perfect lattice as it is at 0 K, whether or not that survives to this temperature.", "The force constants were fitted to the forces in 118 randomly displaced supercells, with Born charges found by perturbation theory with r²SCAN.", "The strongest bonds set the cubic forces' share, which says little of a loosely held atom.", "The carriers' medians are weighted by the heat that each mode carries, and that of the free path needn't be the product of the other two. These medians follow whichever modes still carry the heat, so more scattering can raise them.", "Branches are counted from the lowest at each wavevector.", "The phonons' mesh has 810 wavevectors, and a listed mode's share of the heat is that of all its equivalent wavevectors together. The modes nearest Γ also stand for the longer waves that the mesh misses, so their shares, and those of the lowest frequencies, depend on the mesh.", "Tunnelling between branches is in the conductivity, and is left out of the shares of the heat and of the medians.", "The crystal is taken as perfectly ordered, and any mixing of its elements on one kind of site, as in a solid solution, would usually lower the conductivity, and greatly if their masses differ widely.", "Hydrogen's zero-point motion is large, and its effect on the force constants is left out. In our test, r²SCAN gave LiH 1.5 times its measured conductivity, and NaH 3 times a pressed pellet's.", "An element's sites are numbered in the order in which the structure lists them.", "Wavevectors q are in the reciprocal axes of the conventional cell.", "The remaining notes are on the crystal's structure and ground state.", "The gap in r²SCAN is typically 20 to 30% too narrow, by our tests."], "caution": "The crystal's structure or ground state is in some doubt; see the notes after the results.", "values": {"conductivity_W_per_m_K": 53, "conductivity_by_axis_W_per_m_K": {"a": 50, "b": 49, "c": 61}, "isotopically_pure_conductivity_W_per_m_K": null, "conductivity_in_100_nm_grains_W_per_m_K": 31, "conductivity_by_axis_within_one_100_nm_grain_W_per_m_K": {"a": 28, "b": 29, "c": 36}, "frequency_below_which_heat_is_carried_in_100_nm_grains_cm-1": {"50%": 291, "90%": 684}, "percent_of_heat_by_the_lowest_three_branches_in_100_nm_grains": 74, "lattice_thermal_diffusivity_mm2_per_s": 11, "isochoric_heat_capacity_MJ_per_m3_K": 4.73, "heat_carriers": {"median_free_path_nm": null, "median_speed_km_per_s": 8.3, "median_lifetime_ps": null, "percent_of_heat_capacity_that_carries_half_the_heat": null}, "frequency_below_which_heat_is_carried_cm-1": {"50%": 212, "90%": 509}, "percent_of_heat_by_frequency_cm-1": {"0 to 100": 12, "100 to 200": 33, "200 to 300": 25, "300 to 400": 14, "400 to 500": 5, "500 to 600": 4, "600 to 700": 1, "700 to 800": 2, "over 800": 4}, "percent_of_heat_by_branch": {"1": 33, "2": 26, "3": 25, "4": 2, "5": 2, "6": 2, "7 to 36": 10}, "modes_that_carry_the_most_heat": [{"branch": 1, "at": "q = (0, 0, 1/9)", "equivalent_wavevectors": 2, "frequency_cm-1": 78, "speed_km_per_s": 8.4, "lifetime_ps": null, "percent_of_heat": null}, {"branch": 3, "at": "q = (1/5, 1/9, 1/9)", "equivalent_wavevectors": 8, "frequency_cm-1": 212, "speed_km_per_s": 14, "lifetime_ps": null, "percent_of_heat": null}, {"branch": 3, "at": "q = (1/5, 0, 1/9)", "equivalent_wavevectors": 4, "frequency_cm-1": 180, "speed_km_per_s": 14, "lifetime_ps": null, "percent_of_heat": null}, {"branch": 2, "at": "q = (1/5, 0, 0)", "equivalent_wavevectors": 2, "frequency_cm-1": 73, "speed_km_per_s": 8.2, "lifetime_ps": null, "percent_of_heat": null}, {"branch": 3, "at": "q = (1/5, 0, 0)", "equivalent_wavevectors": 2, "frequency_cm-1": 122, "speed_km_per_s": 14, "lifetime_ps": null, "percent_of_heat": null}, {"branch": 1, "at": "q = (0, 1/9, 1/9)", "equivalent_wavevectors": 4, "frequency_cm-1": 104, "speed_km_per_s": 8.3, "lifetime_ps": null, "percent_of_heat": null}, {"branch": 2, "at": "q = (1/5, 1/9, 0)", "equivalent_wavevectors": 4, "frequency_cm-1": 113, "speed_km_per_s": 9.6, "lifetime_ps": null, "percent_of_heat": null}, {"branch": 1, "at": "q = (1/5, 1/9, 1/9)", "equivalent_wavevectors": 8, "frequency_cm-1": 136, "speed_km_per_s": 8.7, "lifetime_ps": null, "percent_of_heat": null}], "heat_capacity_weighted_anharmonic_linewidth_percent_of_frequency": 1.3, "cubic_forces_at_classical_thermal_displacements_percent_of_harmonic": 12, "four_phonon_percent_of_heat_carrying_phonons_scattering": 11, "tunnelling_percent_of_conductivity": 2}, "structure": {"cell": {"a": 7.628, "b": 4.489, "c": 4.035}, "sites": [["C", "8b", 0.171, 0.1595, 0], ["H", "4a", 0, 0.3872, 0.2992], ["N", "4a", 0, 0.2814, 0.0748], ["N", "8b", 0.1983, 0.1355, 0.6423]], "relaxed_in": "r²SCAN", "starting_structure": "a calculated one from the Open Quantum Materials Database"}, "ground_state": {"method": "r²SCAN", "program": "dft", "energy_above_hull_meV_per_atom": 336, "magnetic_order": "none"}, "notes_on_the_results": {"notes": ["The isotopes' scattering is by Tamura's formula, with each atom's density of modes from our own sum over 27,777 wavevectors, in place of phono3py's widths.", "The four-phonon rates are our own sum of the golden rule. Beside the quartic constants, their amplitude has the cubic ones in second order, which cancel much of the quartic term where stiff bonds swing.", "Resonances, which the three-phonon rates already count, are subtracted from the four-phonon ones, and a rate that then falls below zero is set to zero.", "The isotopically pure conductivity isn't given, since it's sensitive to the four-phonon rates. A mode whose rate is set to zero may be left with hardly any scattering but the isotopes'.", "In a piezoelectric crystal single modes' lifetimes are sensitive to the dynamical quadrupoles, which are left out. So the listed modes have no lifetimes or shares of the heat, and only the speed is given for the carriers.", "The conductivity would be 17% higher without four-phonon scattering, and 1% lower in the relaxation-time approximation.", "Our own correction for the longest sound waves, which phono3py's mesh samples poorly, gives 14% of the conductivity.", "The grains' walls are taken to scatter every phonon. The conductivity in grains includes 1.0 W/(m K) of tunnelling, which was calculated again with the walls' scattering added to the modes' widths. The values by axis within one grain include tunnelling.", "By the fitted force constants, the lowest optical mode at Γ is 415 cm⁻¹, with 74% of its kinetic energy on N (38% on N1 and 36% on N2) and 19% on H; and the lowest mode of the waves that double the cell, at the zone-boundary point q = (1, 0, 0), is 225 cm⁻¹, moving the atoms mostly along b, with 68% of its kinetic energy on N (62% on N2) and 31% on C. A mode can be low because its atoms are heavy, so these shares needn't show which atom is held most loosely.", "A separate calculation of its harmonic spectrum, by frozen waves, found no imaginary mode at its own wavevectors.", "The remaining notes are on the crystal's structure and ground state.", "Another structure of this formula, one from the Materials Project in space group P-1, whose strongest bonds, judged by their lengths, form chains, lies 261 meV per atom below the crystal."]}, "run_times": {"this_property": ["Drawing of randomly displaced supercells: 2 s on 4 vCPUs (AMD EPYC).", "r²SCAN single point, 120 runs: from 5 s (36 atoms, 2×2×2 k-mesh) to 23 s (60 atoms, 12 k-points) on 4 vCPUs (Intel Xeon), summing to 24 min.", "r²SCAN single point, 2 runs (60 atoms, 16 k-points): 5 to 6 s each on 16 vCPUs (Intel Xeon).", "r²SCAN DFPT permittivity and Born charges with their ground state (12 atoms, 120 k-points, further k-points of its own for the field's response): 8 s on 16 vCPUs (Intel Xeon).", "phono3py and our own script, phonon Boltzmann transport with three-phonon scattering and randomly sampled four-phonon processes, after a fit of force constants to given forces (12 atoms, 810 three-phonon q-points): 28 min on 16 vCPUs (AMD EPYC).", "Together these used 9.2 vCPU-hours."]}}